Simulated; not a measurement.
{"formula": "Fe12GaSi3", "space_group": "R-3m", "property": "Bader charges", "method": {"name": "r²SCAN, with Bader's analysis of the density", "program": "our DFT code", "known_error": "In our tests on over 100 crystals, our DFT code's and VASP's mean charges of an element differed by 0.01 e in the median, and by about 0.3 e at most, in perchlorates, where our DFT code's match a calculation with all the electrons."}, "notes": ["Sites are numbered by element in the order of the structure's list, and are given only where an element's atoms differ by 0.05 e or more.", "A Bader charge is not an oxidation state: in a salt it's usually smaller, and in an alloy it also counts how the atoms share the space.", "Our own script averages the atoms' charges, and gives any maximum of the density on a bond between two like atoms of a non-metal or metalloid to those atoms.", "Electrons between the atoms, as in an electride, count as an atom's unless the density has a maximum there.", "The remaining notes are on the crystal's structure and ground state.", "r²SCAN puts the magnetic metals Cr, Fe and Co too low in energy beside many of their compounds, so one that has been made can seem unstable, most of all where that element is among its competing phases.", "r²SCAN can give a metal moments that are too large, or that the real one lacks, and can choose the wrong order."], "values": {"mean_charges_e": {"Fe": 0.05, "Ga": -0.02, "Si": -0.17}, "charges_of_unlike_sites_e": {"Fe1": 0.01, "Fe2": 0.22, "Fe3": -0.03, "Fe4": 0.0, "Fe5": 0.11, "Fe6": -0.04}, "mean_basin_volumes_Å3": {"Fe": 10.9, "Ga": 12.4, "Si": 12.8}}, "structure": {"cell": {"a": 4.005, "c": 39.329}, "sites": [["Fe", "6c", 0, 0, 0.0636], ["Fe", "6c", 0, 0, 0.1256], ["Fe", "6c", 0, 0, 0.1871], ["Fe", "6c", 0, 0, 0.3108], ["Fe", "6c", 0, 0, 0.3757], ["Fe", "6c", 0, 0, 0.438], ["Ga", "3a", 0, 0, 0], ["Si", "3b", 0, 0, 0.5], ["Si", "6c", 0, 0, 0.2487]], "relaxed_in": "r²SCAN", "starting_structure": "a calculated one, made by putting other elements into a structure from the Materials Project or the Crystallography Open Database and relaxing it with the learned potential PET-OMat"}, "ground_state": {"method": "r²SCAN", "program": "our DFT code", "energy_above_hull_meV_per_atom": 33, "magnetic_order": "ferromagnetic"}, "run_times": {"this_property": ["Our DFT code, r²SCAN single point with Bader charges (16 atoms, 1,352 k-points, spin-polarised): 1.8 min on 16 vCPUs (AMD EPYC)."]}}